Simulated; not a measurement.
{"formula": "K2Cu(CO3)2", "space_group": "Fdd2", "property": "refractive index and optical absorption", "method": {"name": "r²SCAN by independent particles, moved to HSE06's gap, without excitons, local fields, phonons or spin–orbit coupling", "program": "dft", "known_error": "We have no test on magnets, and in our tests on 54 other crystals with direct gaps over 1.2 eV, it missed the refractive index measured below the gap by 3% on average."}, "notes": ["The onsets share the error of HSE06's gap. In our tests on nine magnetic oxides of copper, HSE06's gap was always wider than the measured one, by 1.4 eV on average.", "The remaining notes are on the crystal's structure and ground state.", "r²SCAN can choose the wrong magnetic order, or give one to a crystal that really has none."], "caution": "Some of these results are doubtful; see the notes after them.", "values": {"refractive_index_at_long_wavelengths": 1.6, "electronic_permittivity": 2.56, "refractive_index_at_589_nm": 1.63, "refractive_index_at_589_nm_by_polarisation": {"along a": 1.54, "along b": 1.73, "along c": 1.6}, "birefringence_at_long_wavelengths": 0.171, "birefringence_at_589_nm": 0.194, "abbe_number": 30, "onset_of_direct_absorption_at_1_per_μm_eV": 4.06, "onset_above_band_gap_eV": 0.17, "onset_of_direct_absorption_at_10_per_μm_eV": 4.09, "direct_absorption_at_589_nm_per_μm": 0, "efficiency_of_an_ideal_solar_cell_0.5_μm_thick_by_direct_absorption_percent": 0.0}, "structure": {"cell": {"a": 11.368, "b": 17.724, "c": 6.112}, "sites": [["K", "16b", 0.0801, 0.2003, 0], ["Cu", "8a", 0, 0, 0.3068], ["C", "16b", 0.0816, 0.1268, 0.5096], ["O", "16b", 0.0617, 0.0892, 0.6798], ["O", "16b", 0.0815, 0.0957, 0.3165], ["O", "16b", 0.1, 0.1997, 0.5151]], "relaxed_in": "r²SCAN", "starting_structure": "a measured one from the Crystallography Open Database"}, "ground_state": {"method": "r²SCAN", "program": "dft", "energy_above_hull_meV_per_atom": 0, "magnetic_order": "ferromagnetic"}, "notes_on_the_results": {"notes": ["Every transition is moved up by 2.15 eV, which makes the least direct gap 4.06 eV, as in HSE06. The band gap in HSE06 is 3.89 eV, and without a phonon or the flip of a spin nothing is absorbed between the two.", "The transition across r²SCAN's least direct gap, at Γ, is weak: its Kane energy 2|p|²/m is 0.15 eV, as a mean over polarisations (0.00 along a, 0.45 along b and 0.00 along c). No transition at that point up to 3.0 eV higher has a mean Kane energy of 1 eV. But absorption is strong just above that gap, so the transition across the least direct gap doesn't describe the edge.", "The polarisations' onsets lie close together: their spread, from where one reaches 1 per μm to where all do, is 0.04 eV.", "Up to 11 eV, the mean ε₂, smoothed, has 6 peaks, of which the lowest in energy and the most prominent are 1.5 at 4.2 eV, 1.5 at 5.8 eV, 0.71 at 8.3 eV and 3.8 at 10.2 eV.", "The shift exceeds the gap that it corrects, so the strength of the absorption near the edge is uncertain. Where that absorption is strong, the index is uncertain too, even at long wavelengths. In a magnet one shift for all transitions is crude, and those within an ion's own shell, which colour many such crystals, are missing. Local fields, which are strong in a molecule or a molecular ion, would lower the index most along its bonds, and can halve the birefringence, though they hardly changed a carbonate's.", "The remaining notes are on the crystal's structure and ground state.", "Without a U, the gap in r²SCAN of a compound with moments on an open d shell can be several times too narrow."]}, "run_times": {"this_property": ["HSE06 single point with band energies (22 atoms, 24 k-points, bands at 2 k-points, spin-polarised): 94 s on 16 vCPUs (AMD EPYC).", "r²SCAN single point with independent-particle optics, 2 runs (22 atoms, 192 k-points, spin-polarised): 78 s (1 k-point for the optics, 32 empty bands) and 10 min (66 empty bands) on 16 vCPUs (AMD EPYC).", "Together these used 3.5 vCPU-hours."]}}